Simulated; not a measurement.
{"formula": "Sc5Al", "space_group": "Cm", "property": "relaxed structure and formation energy", "method": {"name": "r²SCAN", "program": "dft", "known_error": "On alloys and other crystals with few anions or none in our tests, it missed measured formation enthalpies by 0.05 eV per atom and volumes by 1.5% on average. Its competing phases and elements may have used any of our builds. Put on one zero, their energies agreed within 0.13 meV per atom in nine of ten, but about one magnetic run in fifty ended in another state."}, "notes": ["A learned potential took the relaxation's first steps, and DFT finished it. No distortion of lower symmetry was looked for, except any that an order of spins or orbitals brings, so the crystal may be unstable against one.", "The hull is built from a list of measured and predicted phases of these elements, in the same method. Most of those were relaxed by a learned potential and then loosely by DFT, which in a few left the potential's cell as it was.", "In our tests the cohesive energies of 22 transition metals missed by 0.4 eV per atom on average, and a compound carries its elements' errors in proportion.", "The states at the Fermi level are averaged over about 0.1 eV.", "A label such as Sc1 counts that element's sites, in the structure's order.", "The formation energy is relative to hcp Sc (ferromagnetic in r²SCAN, unlike the real metal; the moments lower that metal by about 40 meV per Sc atom) and fcc Al.", "r²SCAN can give a metal moments that are too large, or that the real one lacks, and can choose the wrong order."], "values": {"formation_energy_eV_per_atom": -0.124, "energy_above_hull_meV_per_atom": 73, "cohesive_energy_eV_per_atom": 4.08, "band_gap_eV": 0.0, "states_at_fermi_level_per_eV_per_atom": 0.83, "unenhanced_sommerfeld_coefficient_mJ_per_K2_per_mol_of_atoms": 1.95, "density_g_per_cm3": 3.02, "volume_Å3_per_atom": 23.09, "magnetic_order": "ferromagnetic", "kind_of_order_is_decided_in_this_method": true, "net_moment_μB_per_formula_unit": 1.74, "dimensions_of_bonding": 3, "is_polar": true, "nearest_neighbours_Å": {"Sc–Al": 2.98, "Sc–Sc": 3.05}, "neighbours": {"Sc1": "3 Al (2 at 2.98 and 1 at 3.45 Å) and 9 Sc at 3.05 to 3.31 Å [anticuboctahedron]", "Sc2": "10 Sc at 3.05 to 3.33 Å and 2 Al at 3.14 Å [anticuboctahedron]", "Sc3": "2 Al at 2.98 Å and 10 Sc at 3.14 to 3.58 Å", "Sc4": "2 Al at 3.01 Å and 10 Sc at 3.22 to 3.58 Å", "Sc5": "11 Sc at 3.09 to 3.31 Å and 1 Al at 3.29 Å [anticuboctahedron]", "Al": "10 Sc at 2.98 to 3.45 Å and 2 Al at 3.31 Å [anticuboctahedron]"}, "lowest_mixture_of_other_formulas": [{"formula": "Sc3Al", "space_group": "P6_3/mmc", "share_of_atoms": 0.667, "formation_energy_eV_per_atom": -0.295, "structure_is_from": "the Materials Project"}, {"formula": "Sc", "share_of_atoms": 0.333}], "energy_above_that_mixture_meV_per_atom": 73}, "structure": {"cell": {"a": 11.676, "b": 3.313, "c": 7.48, "beta": 106.7}, "sites": [["Sc", "2a", 0, 0, 0], ["Sc", "2a", 0.0253, 0, 0.6051], ["Sc", "2a", 0.3051, 0, 0.6938], ["Sc", "2a", 0.3517, 0, 0.2418], ["Sc", "2a", 0.6415, 0, 0.3405], ["Al", "2a", 0.6951, 0, 0.9316]], "relaxed_in": "r²SCAN", "before_relaxation": {"source": "a calculated one from the Alexandria database", "space_group": "Cm", "cell": {"a": 11.61, "b": 3.244, "c": 7.492, "beta": 104.66}, "sites": [["Sc", "2a", 0, 0, 0], ["Sc", "2a", 0.0358, 0, 0.6154], ["Sc", "2a", 0.3122, 0, 0.6863], ["Sc", "2a", 0.3654, 0, 0.2613], ["Sc", "2a", 0.6469, 0, 0.3378], ["Al", "2a", 0.7086, 0, 0.9491]]}}, "notes_on_the_results": {"notes": ["Another structure of this formula, one from Alexandria in space group Cmmm, lies 12 meV per atom below the crystal. That structure has a formation energy of −0.136 eV per atom and 23.0 Å³ per atom, and is listed with 6 atoms in its primitive cell. On its own mesh of k-points, that structure's gap is zero in r²SCAN."]}, "run_times": {"relaxation_and_ground_state": ["The learned potential PET-MAD, first guess at the structure, which DFT may not use (6 atoms): 16 s on 4 vCPUs (AMD EPYC).", "r²SCAN single point, 2 runs (6 atoms): 24 s (400 k-points, light settings) and 29 s (60 k-points, spin-polarised) on 4 vCPUs (Intel Xeon).", "r²SCAN single point, 9 runs (6 atoms): from 9 s (400 k-points, spin-polarised, light settings) to 54 s (768 k-points, spin-polarised) on 16 vCPUs, summing to 3.7 min.", "r²SCAN relaxation, 2 runs (6 atoms, 288 k-points): 16 s (6 steps) and 46 s (spin-polarised, 7 steps) on 16 vCPUs (Intel Xeon).", "r²SCAN single point (6 atoms, 400 k-points, spin-polarised, light settings): 3.1 min on 16 vCPUs (Intel Xeon).", "r²SCAN single point with band energies (6 atoms, 768 k-points, bands at 447 k-points, spin-polarised): 49 s on 16 vCPUs (Intel Xeon).", "Together these used 2.4 vCPU-hours."]}}